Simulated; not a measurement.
{"formula": "Sn5GeSe6", "space_group": "C2/m", "property": "relaxed structure and formation energy", "method": {"name": "r²SCAN+rVV10", "program": "dft", "known_error": "On compounds with a large volume per atom in our tests, it missed measured formation enthalpies by 0.06 eV per atom and volumes by 1.7% on average. Its competing phases and elements may have used any of our builds. Put on one zero, their energies agreed within 0.13 meV per atom in nine of ten, but about one magnetic run in fifty ended in another state."}, "notes": ["A learned potential took the relaxation's first steps, and DFT finished it. No distortion of lower symmetry was looked for, except any that an order of spins or orbitals brings, so the crystal may be unstable against one.", "The values with spin–orbit coupling rest on a further run, with no atom moved. All the others leave it out.", "The hull is built from a list of measured and predicted phases of these elements, in the same method. Most of those were relaxed by a learned potential and then loosely by DFT, which in a few left the potential's cell as it was.", "A label such as Sn1 counts that element's sites, in the structure's order.", "The formation energy is relative to grey Sn, diamond Ge and trigonal Se.", "Our list of phases has no other structure of this formula, so none was compared.", "Its two gaps alone don't show whether spin–orbit coupling has inverted the bands."], "caution": "Some of these results are doubtful; see the notes after them.", "values": {"formation_energy_eV_per_atom": -0.383, "energy_above_hull_meV_per_atom": 56, "cohesive_energy_eV_per_atom": 3.52, "band_gap_eV": 0.0, "states_at_fermi_level_per_eV_per_atom": 0.002, "unenhanced_sommerfeld_coefficient_mJ_per_K2_per_mol_of_atoms": 0.004, "density_g_per_cm3": 6.06, "volume_Å3_per_atom": 26.02, "magnetic_order": "none", "formation_energy_with_spin_orbit_eV_per_atom": -0.374, "band_gap_with_spin_orbit_eV": 0.15, "dimensions_of_bonding": 3, "is_polar": false, "nearest_neighbours_Å": {"Ge–Se": 2.86, "Sn–Se": 2.93}, "neighbours": {"Sn1": "6 Se (4 at 2.96 and 2 at 3.03 Å) [SnSe₆ octahedron, angles 86 to 94°]", "Sn2": "6 Se (2 at 2.93, 2 at 2.96 and 2 at 3.07 Å) [SnSe₆ octahedron]", "Sn3": "6 Se (2 at 2.95, 2 at 2.97 and 2 at 3.00 Å) [SnSe₆ octahedron]", "Ge": "6 Se (4 at 2.86 and 2 at 2.90 Å) [GeSe₆ octahedron]", "Se1": "1 Ge at 2.90 Å and 5 Sn (2 at 2.93, 2 at 3.00 and 1 at 3.03 Å)", "Se2": "1 Ge at 2.86 Å and 5 Sn at 2.95 to 3.07 Å"}, "lowest_mixture_of_other_formulas": [{"formula": "SnSe", "space_group": "Pnma", "share_of_atoms": 0.833, "formation_energy_eV_per_atom": -0.478, "structure_is_from": "the Materials Project"}, {"formula": "GeSe", "space_group": "R-3m", "share_of_atoms": 0.167, "formation_energy_eV_per_atom": -0.242, "structure_is_from": "Alexandria"}], "energy_above_that_mixture_meV_per_atom": 56}, "structure": {"cell": {"a": 7.27, "b": 12.55, "c": 7.255, "beta": 109.38}, "sites": [["Sn", "2a", 0, 0, 0], ["Sn", "4g", 0, 0.3339, 0], ["Sn", "4h", 0, 0.1683, 0.5], ["Ge", "2d", 0, 0.5, 0.5], ["Se", "4i", 0.2599, 0, 0.7486], ["Se", "8j", 0.2416, 0.3389, 0.7418]], "relaxed_in": "r²SCAN+rVV10", "before_relaxation": {"source": "a calculated one from the Alexandria database", "space_group": "C2/m", "cell": {"a": 7.348, "b": 12.711, "c": 7.342, "beta": 109.43}, "sites": [["Sn", "2a", 0, 0, 0], ["Sn", "4g", 0, 0.3341, 0], ["Sn", "4h", 0, 0.1685, 0.5], ["Ge", "2d", 0, 0.5, 0.5], ["Se", "4i", 0.2597, 0, 0.7475], ["Se", "8j", 0.2417, 0.3391, 0.742]]}}, "notes_on_the_results": {"notes": ["The states at the Fermi level are averaged over about 0.1 eV. The mesh of k-points doesn't resolve so few, so they and the Sommerfeld coefficient are only rough.", "Through their 6 Se, Sn1 and Sn2 each share edges with 10 Sn and 2 Ge, and corners with 4 Sn (Sn–Se–Sn 176 to 177°) and 2 Ge. Through its 6 Se, Sn3 shares edges with 9 Sn and 3 Ge, and corners with 6 Sn (Sn–Se–Sn 176 to 177°). Through its 6 Se, Ge shares edges with 12 Sn, and corners with 6 Sn.", "The GeSe in the mixture lies 29 meV per atom below a measured form, which is in space group Pnma (COD 1528768).", "The relaxed crystal is itself among the listed phases, one from Alexandria.", "No moments survive from a start with parallel spins.", "Any gap is under 0.05 eV, as the valence and conduction bands touch or nearly do.", "Its bands, in r²SCAN+rVV10, touch or overlap only slightly, and that functional can close a real gap."]}, "run_times": {"relaxation_and_ground_state": ["The learned potential PET-MAD, first guess at the structure, which DFT may not use (12 atoms): 11 s on 4 vCPUs (AMD EPYC).", "r²SCAN+rVV10 single point (12 atoms, 36 k-points, spin-polarised): 22 s on 4 vCPUs (AMD EPYC).", "r²SCAN+rVV10 relaxation, 2 runs (12 atoms): 14 s (4×4×4 k-mesh, 7 steps) and 16 s (5×5×5 k-mesh, 4 steps) on 16 vCPUs (AMD EPYC).", "r²SCAN+rVV10 single point with band energies, 4 runs (12 atoms, 84 k-points): from 7 s (bands at 13 k-points) to 19 s (bands at 151 k-points) on 16 vCPUs (AMD EPYC), summing to 52 s.", "r²SCAN+rVV10 single point with density of states (12 atoms, 63 k-points, 504-point k-mesh for the density of states): 18 s on 16 vCPUs (AMD EPYC).", "r²SCAN+rVV10+SOC single point with density of states (12 atoms, 63 k-points, 504-point k-mesh for the density of states): 56 s on 16 vCPUs (AMD EPYC).", "r²SCAN+rVV10+SOC single point with band energies, 2 runs (12 atoms, 63 k-points): 20 s (bands at 11 k-points) and 2.0 min (with a search for the band edges over many further k-points) on 16 vCPUs (AMD EPYC).", "Together these used 81 vCPU-minutes."]}}